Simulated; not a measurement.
{"formula": "K5TlMo4O16", "space_group": "P2/m", "property": "relaxed structure and formation energy", "method": {"name": "r²SCAN", "program": "dft", "known_error": "On oxides and halides in our tests, it missed measured formation enthalpies by 0.07 eV per atom and volumes by 1% on average. Its competing phases and elements may have used any of our builds. Put on one zero, their energies agreed within 0.13 meV per atom in nine of ten, but about one magnetic run in fifty ended in another state."}, "notes": ["A learned potential took the relaxation's first steps, and DFT finished it. No distortion of lower symmetry was looked for, except any that an order of spins or orbitals brings, so the crystal may be unstable against one.", "The values with spin–orbit coupling rest on a further run, with no atom moved. All the others leave it out.", "The hull is built from a list of measured and predicted phases of these elements, in the same method. Most of those were relaxed by a learned potential and then loosely by DFT, which in a few left the potential's cell as it was.", "In our tests the cohesive energies of 22 transition metals missed by 0.4 eV per atom on average, and a compound carries its elements' errors in proportion.", "Without spin–orbit coupling, which lowers free atoms of Tl, Pb, Bi and Po, the cohesive energy is too high.", "A label such as K1 counts that element's sites, in the structure's order.", "The formation energy is relative to bcc K, hcp Tl, bcc Mo and O₂ molecules.", "Our list of phases has no other structure of this formula, so none was compared.", "The gap in r²SCAN is typically 20 to 30% too narrow, by our tests."], "structure": {"cell": {"a": 7.77, "b": 5.99, "c": 9.474, "beta": 105.42}, "sites": [["K", "1a", 0, 0, 0], ["K", "2m", 0.4179, 0, 0.8094], ["K", "2n", 0.157, 0.5, 0.7081], ["Tl", "1h", 0.5, 0.5, 0.5], ["Mo", "2m", 0.1916, 0, 0.4074], ["Mo", "2n", 0.2843, 0.5, 0.0991], ["O", "2m", 0.0429, 0, 0.6562], ["O", "2m", 0.2729, 0, 0.2549], ["O", "2n", 0.09, 0.5, 0.1578], ["O", "2n", 0.4772, 0.5, 0.261], ["O", "4o", 0.2811, 0.2481, 0.5088], ["O", "4o", 0.2912, 0.266, 0.9894]], "relaxed_in": "r²SCAN", "before_relaxation": {"source": "a guess, made by putting other elements into another crystal's structure, and relaxing or resizing it with learned potentials", "space_group": "P2/m", "cell": {"a": 7.745, "b": 6.006, "c": 9.484, "beta": 105.53}, "sites": [["K", "1a", 0, 0, 0], ["K", "2m", 0.4185, 0, 0.8087], ["K", "2n", 0.1562, 0.5, 0.7085], ["Tl", "1h", 0.5, 0.5, 0.5], ["Mo", "2m", 0.1919, 0, 0.4093], ["Mo", "2n", 0.2824, 0.5, 0.0987], ["O", "2m", 0.0435, 0, 0.6557], ["O", "2m", 0.2735, 0, 0.2571], ["O", "2n", 0.0869, 0.5, 0.1565], ["O", "2n", 0.475, 0.5, 0.262], ["O", "4o", 0.281, 0.2477, 0.5106], ["O", "4o", 0.2901, 0.2661, 0.9899]]}}, "values": {"formation_energy_eV_per_atom": -2.126, "energy_above_hull_meV_per_atom": 0, "cohesive_energy_eV_per_atom": 4.98, "band_gap_eV": 2.77, "gap_is_direct": true, "least_direct_gap_eV": 2.77, "density_g_per_cm3": 4.06, "volume_Å3_per_atom": 16.35, "magnetic_order": "none", "formation_energy_with_spin_orbit_eV_per_atom": -2.121, "band_gap_with_spin_orbit_eV": 2.78, "least_direct_gap_with_spin_orbit_eV": 2.78, "dimensions_of_bonding": 3, "is_polar": false, "nearest_neighbours_Å": {"Mo–O": 1.72, "Tl–O": 2.22, "K–O": 2.57}, "neighbours": {"K1": "12 O (6 at 2.76 to 2.79 and 6 at 3.34 to 3.36 Å) [distorted KO₁₂ icosahedron]", "K2": "10 O at 2.63 to 3.22 Å", "K3": "8 O at 2.57 to 3.13 Å", "Tl": "6 O (2 at 2.22 and 4 at 2.29 Å) [TlO₆ octahedron, angles 80 to 100°]", "Mo1 and Mo2": "4 O at 1.72 to 1.84 Å [MoO₄ tetrahedron, angles 106 to 113°]", "O1": "1 Mo at 1.76 Å and 4 K (1 at 2.89, 2 at 3.13 and 1 at 3.36 Å)", "O2": "1 Mo at 1.72 Å and 2 K at 2.63 and 2.76 Å", "O3": "1 Mo at 1.74 Å and 3 K (1 at 2.57 and 2 at 3.34 Å)", "O4": "1 Mo at 1.84 Å, 1 Tl at 2.22 Å (Mo–O–Tl 133°) and 3 K (1 at 2.78 and 2 at 3.22 Å)", "O5": "1 Mo at 1.81 Å, 1 Tl at 2.29 Å (Mo–O–Tl 135°) and 2 K at 2.78 and 3.14 Å", "O6": "1 Mo at 1.75 Å and 4 K at 2.70 to 3.00 Å"}, "shortest_distances_of_other_pairs_Å": {"K–K": 3.5, "K–Mo": 3.57, "K–Tl": 3.71, "Tl–Mo": 3.72, "Mo–Mo": 3.84}, "lowest_mixture_of_other_formulas": [{"formula": "K2Mo2O7", "space_group": "P-1", "share_of_atoms": 0.635, "formation_energy_eV_per_atom": -2.25, "structure_is_from": "the Materials Project"}, {"formula": "K2MoO4", "space_group": "C2/m", "share_of_atoms": 0.269, "formation_energy_eV_per_atom": -2.282, "structure_is_from": "the Materials Project"}, {"formula": "Tl2O3", "space_group": "Ia-3", "share_of_atoms": 0.096, "formation_energy_eV_per_atom": -0.783, "structure_is_from": "the Materials Project"}], "energy_above_that_mixture_meV_per_atom": -8}, "notes_on_the_results": {"notes": ["Through its 6 O, Tl shares corners with 6 Mo. Through its 4 O, Mo1 shares corners with 2 Tl. Through its 4 O, Mo2 shares a corner with 1 Tl. That count leaves out K.", "The relaxed crystal is itself among the listed phases, one built by analogy with a form of K₅SmMo₄O₁₆.", "No moments survive from a start with parallel spins.", "The band gap is direct, at the zone-boundary point k = (0.5, 0.5, 0). Here k is in the reciprocal axes of the conventional cell."]}, "run_times": {"relaxation_and_ground_state": ["The learned potential PET-MAD, first guess at the structure, which DFT may not use (26 atoms): 19 s on 4 vCPUs (Intel Xeon).", "r²SCAN single point, 2 runs (26 atoms): 14 s (24 k-points, spin-polarised) and 18 s (96 k-points) on 16 vCPUs (Intel Xeon).", "r²SCAN single point (26 atoms, 18 k-points): 13 s on 4 vCPUs (Intel Xeon).", "r²SCAN relaxation (26 atoms, 24 k-points, 6 steps): 15 s on 16 vCPUs (Intel Xeon).", "r²SCAN single point with band energies, 2 runs (26 atoms, 24 k-points): 13 s (bands at 23 k-points) and 20 s (bands at 75 k-points) on 16 vCPUs (Intel Xeon).", "r²SCAN+SOC single point with band energies (26 atoms, 18 k-points, bands at 12 k-points): 23 s on 16 vCPUs (Intel Xeon).", "Together these used 30 vCPU-minutes."]}}